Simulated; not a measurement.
{"formula": "CuPd2F6", "space_group": "P4_2/mnm", "property": "relaxed structure and formation energy", "method": {"name": "r²SCAN", "program": "dft", "known_error": "On oxides and halides in our tests, it missed measured formation enthalpies by 0.07 eV per atom and volumes by 1% on average. Its competing phases and elements may have used any of our builds. Put on one zero, their energies agreed within 0.13 meV per atom in nine of ten, but about one magnetic run in fifty ended in another state."}, "notes": ["The hull is built from a list of measured and predicted phases of these elements, in the same method. Most of those were relaxed by a learned potential and then loosely by DFT, which in a few left the potential's cell as it was.", "In our tests the cohesive energies of 22 transition metals missed by 0.4 eV per atom on average, and a compound carries its elements' errors in proportion.", "A label such as F1 counts that element's sites, in the structure's order.", "The formation energy is relative to fcc Cu, fcc Pd (ferromagnetic in r²SCAN, unlike the real metal; the moments lower that metal by about 10 meV per Pd atom) and F₂ molecules.", "Our list of phases has no other structure of this formula, so none was compared.", "r²SCAN can choose the wrong magnetic order, or give one to a crystal that really has none."], "caution": "Some of these results are doubtful; see the notes after them.", "structure": {"cell": {"a": 4.846, "c": 9.968}, "sites": [["Cu", "2a", 0, 0, 0], ["Pd", "4e", 0, 0, 0.3355], ["F", "4f", 0.2801, 0.2801, 0], ["F", "8j", 0.3096, 0.3096, 0.3368]], "relaxed_in": "r²SCAN", "before_relaxation": {"source": "a calculated one from the Alexandria database", "space_group": "P4_2/mnm", "cell": {"a": 4.907, "c": 10.068}, "sites": [["Cu", "2a", 0, 0, 0], ["Pd", "4e", 0, 0, 0.3337], ["F", "4f", 0.2907, 0.2907, 0], ["F", "8j", 0.3076, 0.3076, 0.3413]]}}, "values": {"formation_energy_eV_per_atom": -1.529, "energy_above_hull_meV_per_atom": 24, "cohesive_energy_eV_per_atom": 3.46, "band_gap_eV": 0.57, "gap_is_direct": false, "least_direct_gap_eV": 0.75, "density_g_per_cm3": 5.54, "volume_Å3_per_atom": 13.0, "magnetic_order": "antiferromagnetic", "kind_of_order_is_decided_in_this_method": true, "net_moment_μB_per_formula_unit": 0.0, "dimensions_of_bonding": 3, "is_polar": false, "nearest_neighbours_Å": {"Cu–F": 1.92, "Pd–F": 2.12}, "neighbours": {"Cu": "6 F (2 at 1.92 and 4 at 2.09 Å) [CuF₆ octahedron, angles 77 to 103°]", "Pd": "6 F (2 at 2.12, 2 at 2.16 and 2 at 2.23 Å) [PdF₆ octahedron, angles 74 to 100°]", "F1": "1 Cu at 1.92 Å and 2 Pd at 2.23 Å", "F2": "1 Cu at 2.09 Å and 2 Pd at 2.12 and 2.16 Å"}, "shortest_distances_of_other_pairs_Å": {"Pd–Pd": 3.28, "Cu–Pd": 3.34}, "lowest_mixture_of_other_formulas": [{"formula": "PdF2", "space_group": "Pa-3", "share_of_atoms": 0.667, "formation_energy_eV_per_atom": -1.412, "structure_is_from": "the Materials Project"}, {"formula": "CuF2", "space_group": "P2_1/c", "share_of_atoms": 0.333, "formation_energy_eV_per_atom": -1.833, "structure_is_from": "the Materials Project"}], "energy_above_that_mixture_meV_per_atom": 24}, "notes_on_the_results": {"notes": ["A learned potential took the relaxation's first steps, and DFT finished it. Its relaxation looked for no distortion of lower symmetry, except any that an order of spins or orbitals brings. A separate calculation of its harmonic phonons, in the same method, gave an imaginary mode. That may mean that the crystal would distort at 0 K, but in a metal or a magnet it can also be only an error of that calculation. These values are for the structure as given.", "Through its 6 F, Cu shares edges with 2 Pd, and corners with 8 Pd. Through its 6 F, Pd shares edges with 1 Cu and 1 Pd, and corners with 4 Cu and 4 Pd (Pd–F–Pd 127°).", "The PdF₂ in the mixture lies 2 meV per atom below its usual form, which is in space group P4_2/mnm (COD 2310524).", "The band gap is indirect, from X to M. The least direct gap lies at a point near k = (0.32, 0.32, 0). Here k is in the reciprocal axes of the conventional cell.", "Without a U, the gap in r²SCAN of a compound with moments on an open d shell can be several times too narrow."]}, "run_times": {"relaxation_and_ground_state": ["The learned potential PET-MAD, first guess at the structure, which DFT may not use (18 atoms): 14 s on 4 vCPUs (AMD EPYC).", "r²SCAN single point, 18 runs (18 atoms): from 10 s (72 k-points, light settings) to 33 s (72 k-points, spin-polarised, light settings) on 4 vCPUs (AMD EPYC), summing to 6.5 min.", "r²SCAN single point, 10 runs (spin-polarised): from 12 s (18 atoms, 256 k-points) to 26 s (36 atoms, 54 k-points, light settings) on 16 vCPUs (AMD EPYC), summing to 2.8 min.", "r²SCAN relaxation, 2 runs (18 atoms, spin-polarised): 12 s (72 k-points, 6 steps) and 17 s (192 k-points, 7 steps) on 16 vCPUs (AMD EPYC).", "r²SCAN single point with band energies, 2 runs (18 atoms, 192 k-points, spin-polarised): 25 s (bands at 81 k-points) and 34 s (bands at 126 k-points) on 16 vCPUs (AMD EPYC).", "Together these used 95 vCPU-minutes."]}}